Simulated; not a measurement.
{"formula": "Y2Si2O7", "space_group": "P2_1/m", "property": "Seebeck coefficient against doping and temperature", "of": {"carriers": "holes"}, "method": {"name": "Boltzmann equation at a constant relaxation time, on HSE06's bands with spin–orbit coupling, as our own script fitted them to its levels and r²SCAN's", "program": "The DFT code and BoltzTraP2 26.3.1", "known_error": "In our only tests with gaps over 1 eV in r²SCAN, on three oxides and TiCoSb, whose gaps reach 2.2 eV, it fell short of all 14 measured coefficients, typically by a third. Our checks add no k-points between the lines that a note describes, so a value can occasionally be off by several times what they show, above all where many bands cross near an edge, as in a supercell."}, "notes": ["Each mass is that of one parabolic band with as many holes and the same conductivity or Seebeck coefficient.", "The values without an axis are for grains of all orientations side by side. In so low a symmetry the axes are the conductivity's principal ones, which are found anew at each doping and temperature.", "While one sign of carrier conducts, the coefficient depends on how the relaxation time changes with energy, and not on its length. The second set of values has scattering in proportion to the density of states, which in doped crystals missed measurements by more, nearly always falling short, and sometimes had the wrong sign.", "Doping only moves the Fermi level in the static crystal's bands, which is crude at 10²¹ per cm³. Phonon drag and polarons are left out, and whether the crystal can be so doped or so heated isn't calculated.", "The remaining notes are on the crystal's structure and ground state.", "A real form can lie above another if it is made at high pressure or temperature. DFT can also misrank two forms, as r²SCAN puts rutile above anatase, and hcp Co above bcc.", "The gap in r²SCAN is typically 20 to 30% too narrow, by our tests."], "caution": "Some of these results are doubtful; see the notes after them.", "values": {"net_doping_per_cm3": [1e+18, 1e+19, 1e+20, 1e+21], "seebeck_coefficient_microvolt_per_K": {"300 K": [718, 519, 322, 136], "600 K": [788, 590, 392, 197], "900 K": [829, 630, 432, 236]}, "seebeck_coefficient_with_scattering_by_density_of_states_microvolt_per_K": {"300 K": [675, 477, 281, 108], "600 K": [754, 556, 358, 165], "900 K": [795, 596, 398, 202]}, "seebeck_coefficient_by_axis_microvolt_per_K": {"best conducting": {"300 K": [724, 526, 329, 140], "600 K": [788, 590, 391, 194], "900 K": [820, 622, 423, 225]}, "second": {"300 K": [695, 496, 300, 128], "600 K": [790, 592, 394, 206], "900 K": [840, 642, 444, 249]}, "third": {"300 K": [726, 527, 328, 121], "600 K": [788, 590, 392, 199], "900 K": [863, 664, 467, 278]}}, "conductivity_over_relaxation_time_1e18_per_ohm_m_s": {"300 K": [0.0053, 0.053, 0.53, 4.8], "600 K": [0.0041, 0.041, 0.41, 3.8], "900 K": [0.0033, 0.033, 0.32, 3.1]}, "conductivity_over_relaxation_time_by_axis_1e18_per_ohm_m_s": {"best conducting": {"300 K": [0.011, 0.11, 1.1, 10], "600 K": [0.0087, 0.087, 0.87, 8.1], "900 K": [0.0068, 0.068, 0.67, 6.3]}, "second": {"300 K": [0.0035, 0.035, 0.34, 2.8], "600 K": [0.0025, 0.025, 0.25, 2.3], "900 K": [0.002, 0.02, 0.2, 1.9]}, "third": {"300 K": [0.0015, 0.015, 0.15, 1.3], "600 K": [0.0012, 0.012, 0.12, 1.0], "900 K": [0.00099, 0.0099, 0.098, 0.92]}}, "fermi_level_below_the_valence_band_top_eV": {"300 K": [-0.16, -0.1, -0.03, 0.04], "600 K": [-0.37, -0.25, -0.13, 0.0], "900 K": [-0.6, -0.42, -0.24, -0.05]}, "conductivity_mass_in_electron_masses": {"300 K": [5.3, 5.3, 5.3, 5.9], "600 K": [6.8, 6.8, 6.9, 7.4], "900 K": [8.6, 8.6, 8.7, 9.2]}, "seebeck_mass_in_electron_masses": {"300 K": [5.7, 5.7, 5.7, 5.3], "600 K": [4.9, 4.9, 4.9, 4.7], "900 K": [4.5, 4.5, 4.5, 4.3]}, "highest_power_factor_over_relaxation_time_1e10_W_per_m_K2_s": {"300 K": 9.2, "600 K": 15, "900 K": 17}, "doping_at_that_power_factor_per_cm3": {"300 K": 7e+20, "600 K": 1e+21, "900 K": 1e+21}, "seebeck_coefficient_at_that_power_factor_microvolt_per_K": {"300 K": 168, "600 K": 197, "900 K": 236}, "gap_of_these_bands_eV": 7.07}, "structure": {"cell": {"a": 5.039, "b": 8.074, "c": 7.342, "beta": 108.82}, "sites": [["Y", "4f", 0.2296, 0.0079, 0.2521], ["Si", "2e", 0.1532, 0.25, 0.5732], ["Si", "2e", 0.7131, 0.25, 0.1326], ["O", "2e", 0.4279, 0.25, 0.1856], ["O", "2e", 0.9288, 0.25, 0.6872], ["O", "2e", 0.9897, 0.25, 0.3354], ["O", "4f", 0.2173, 0.5847, 0.9663], ["O", "4f", 0.3305, 0.0805, 0.5934]], "relaxed_in": "r²SCAN", "starting_structure": "a calculated one from the Materials Project"}, "ground_state": {"method": "r²SCAN", "program": "dft", "energy_above_hull_meV_per_atom": 6, "magnetic_order": "none"}, "notes_on_the_results": {"notes": ["The holes are so heavy that they may hop rather than move in bands, which the calculation assumes.", "The bands are r²SCAN's, corrected by a fit to HSE06's own levels at 37 k-points. Near the edges the fit misses a point that is left out of it by about 2 meV, on average.", "The bands have a gap of 7.07 eV, against a gap of 6.00 eV in r²SCAN with spin–orbit coupling.", "Within 0.3 eV of their top, the valence bands have maxima at the zone-boundary point k = (0.5, 0, 0) (one valley), at Γ (one valley, 0.13 eV lower), at the zone-boundary point k = (0.5, 0, 0) (one valley, 0.19 eV lower) and at the zone-boundary point k = (0.5, 0, −0.5) (one valley, 0.22 eV lower). Here k is in the reciprocal axes of the conventional cell. Valleys with a barrier of under 15 meV between them count as one. Where two bands cross, the interpolation can make the crossing look like a valley.", "The sums count the calculated bands' states within 1.2 eV of the band edges, with BoltzTraP2's limit on the Fermi function's argument (fd._FD_XMAX) set to 60. For the second set, our script finds the mean squared velocity at each energy in bins of 0.005 meV, on up to eight randomly shifted k-meshes.", "BoltzTraP2 interpolated the bands from 618 k-points that symmetry leaves distinct, and misses further points near the edges by about 1 meV. The crystal's lattice planes lie up to 8.1 Å apart, so each k-point near a band edge was put on a line of 12 across the zone, at right angles to those planes. As a check, the sums were repeated with lines of half as many, and with a Fourier series that is smoother from one line to the next, each time with other random shifts. That changes the given tables of Seebeck coefficients and conductivities by 2% or less, with a coefficient's size taken as at least 86 μV/K and at most 500.", "The highest power factor is sought among the dopings of 10¹⁷ to 10²¹ per cm³ that give the coefficient the carriers' own sign, and leave the Fermi level within 0.5 eV of the gap. At 600 and 900 K it is still rising at one of those limits.", "The remaining notes are on the crystal's structure and ground state.", "The crystal lies 6 meV per atom above another structure of this formula, a measured one (COD 2013549) in space group C2/m."]}, "run_times": {"this_property": ["r²SCAN+SOC single point with band energies, 11 runs (22 atoms, 36 k-points): from 12 s (bands at 7 k-points) to 1.7 min (bands at 93 k-points) on 16 vCPUs, summing to 9.3 min.", "Gaussian-process model of a hybrid's correction to the bands, 3 runs: 1 to 2 s each on 4 vCPUs (Intel Xeon), summing to 5 s.", "HSE06+SOC single point with band energies, 2 runs (22 atoms, 12 k-points, light settings): 2.2 min (bands at 12 k-points) and 7.2 min (bands at 18 k-points) on 16 vCPUs.", "BoltzTraP2, band interpolation and Boltzmann transport, 3 runs (22 atoms, 19 bands): from 39 s to 40 s (both of those: 618 irreducible k-points) on 4 vCPUs (AMD EPYC), summing to 2.0 min.", "BoltzTraP2, band interpolation and search for valleys (22 atoms, 19 bands, 162 irreducible k-points): 4 s on 4 vCPUs (AMD EPYC).", "Together these used 5.1 vCPU-hours."]}}